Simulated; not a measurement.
{"formula": "LiSi2BO6", "space_group": "Ibam", "property": "Bader charges", "method": {"name": "r²SCAN, with Bader's analysis of the density", "program": "our DFT code", "known_error": "In our tests on over 100 crystals, our DFT code's and VASP's mean charges of an element differed by 0.01 e in the median, and by about 0.3 e at most, in perchlorates, where our DFT code's match a calculation with all the electrons."}, "notes": ["A Bader charge is not an oxidation state: in a salt it's usually smaller, and in an alloy it also counts how the atoms share the space.", "Our own script averages the atoms' charges, and gives any maximum of the density on a bond between two like atoms of a non-metal or metalloid to those atoms.", "The remaining notes are on the crystal's structure and ground state.", "The gap in r²SCAN is typically 20 to 30% too narrow, by our tests."], "caution": "The crystal's structure or ground state is in some doubt; see the notes after the results.", "structure": {"cell": {"a": 5.05, "b": 10.49, "c": 8.563}, "sites": [["Li", "4a", 0, 0, 0.25], ["Si", "8j", 0.2025, 0.3372, 0], ["B", "4b", 0.5, 0, 0.25], ["O", "8j", -0.0018, 0.7821, 0], ["O", "16k", 0.1815, 0.4226, 0.1559]], "relaxed_in": "r²SCAN", "starting_structure": "a calculated one from the Alexandria database"}, "values": {"mean_charges_e": {"Li": 0.91, "Si": 3.36, "B": 2.47, "O": -1.68}, "mean_basin_volumes_Å3": {"Li": 3.4, "Si": 2.7, "B": 1.1, "O": 17.2}}, "ground_state": {"method": "r²SCAN", "program": "our DFT code", "energy_above_hull_meV_per_atom": 13, "magnetic_order": "none"}, "notes_on_the_results": {"notes": ["The remaining notes are on the crystal's structure and ground state.", "Another structure of this formula, a measured one (COD 1511474) in space group P2_1, lies 12 meV per atom below the crystal."]}, "run_times": {"this_property": ["Our DFT code, r²SCAN single point with Bader charges (20 atoms, 192 k-points): 45 s on 4 vCPUs (Intel Xeon)."]}}